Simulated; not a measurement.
{"formula": "EuFe2Si2", "space_group": "I4/mmm", "property": "optical response and colour of a metal", "method": {"name": "r²SCAN", "program": "dft", "known_error": "In our tests on 21 metals, its reflectance near 633 nm missed the measured one by 4 percentage points in the median, but by 19 to 28 in copper, TiN and AuAl₂, and in an earlier test by 38 in VN."}, "notes": ["The spectrum is that of independent particles, without local fields or spin–orbit coupling. The free electrons' damping isn't calculated, but taken as 0.1 eV. The transitions between bands are smeared by 0.1 eV, and their lifetimes, which would smooth peaks and dips, are left out.", "A reflectance is a flat surface's at normal incidence, and the colour is that of its mirror reflection in daylight. They and ε are means over polarisations. The film is free-standing and has that mean ε, and the sunlight is AM1.5G. The sphere is far smaller than the wavelength, and a value for a range is a mean over photon energy.", "The lowest plasmon is taken as the first energy at which ε₁ rises through zero with an ε₂ under 2, or under 5 if that zero is sharp. The strongest peak of energy loss can lie far higher. Over 8 eV ε₁ often grazes zero, so the plasmon can be many eV wide, and another zero could have counted. Its energy hasn't been tested against measurement.", "The remaining notes are on the crystal's structure and ground state.", "r²SCAN puts Eu's filled 4f levels too high, which narrows the gap of a compound of divalent Eu or closes it, and its volume can be 5% too small. It also binds trivalent Eu too weakly, by about 0.6 eV for each Eu atom beyond its usual error, in our test against measurement. r²SCAN puts the magnetic metals Cr, Fe and Co too low in energy beside many of their compounds, so one that has been made can seem unstable, most of all where that element is among its competing phases.", "r²SCAN can give a metal moments that are too large, or that the real one lacks, and can choose the wrong order."], "caution": "Some of these results are doubtful; see the notes after them.", "structure": {"cell": {"a": 3.953, "c": 10.437}, "sites": [["Eu", "2a", 0, 0, 0], ["Fe", "4d", 0, 0.5, 0.25], ["Si", "4e", 0, 0, 0.3778]], "relaxed_in": "r²SCAN", "starting_structure": "a calculated one from the Materials Project"}, "values": {"unscreened_plasma_energy_of_free_electrons_eV": 1.99, "polarisation_of_plasmon_and_onset": "along c", "lowest_plasmon_eV": 16.03, "interband_onset_eV": null, "reflectance_percent": {"450 nm": 43, "550 nm": 49, "633 nm": 49, "650 nm": 49}, "permittivity_at_633_nm": {"ε1": 2.9, "ε2": 18}, "interband_ε2": {"0.5 eV": 61, "0.75 eV": 42, "1 eV": 30, "1.25 eV": 24, "1.5 eV": 21, "2 eV": 18, "3 eV": 12, "5 eV": 8.1}, "colour_CIELAB": {"L*": 75, "a*": 0, "b*": 5, "C*": 5}, "sunlight_absorbed_by_an_opaque_piece_percent": 48, "daylight_through_a_10_nm_film_percent": 28, "width_of_hyperbolic_range_eV": null, "absorption_of_a_small_sphere_in_water_um2_per_um3": {"400 to 700 nm": 17, "700 to 1350 nm": 5.9}, "mean_interband_ε2_from_800_to_2500_nm": 33}, "ground_state": {"method": "r²SCAN", "program": "dft", "energy_above_hull_meV_per_atom": 32, "magnetic_order": "antiferromagnetic", "kind_of_order_is_decided_in_this_method": false}, "notes_on_the_results": {"notes": ["The free electrons' plasma energy is 1.99 eV (1.9 across c and 2.1 along c). The plasmon is given for light polarised along c, where the crystal conducts best. That polarisation's ε₁ first rises through zero at 0.27 eV, but with an ε₂ of 100 that is too damped to count as a plasmon. The lowest zero that is sharp, or has little loss, is the plasmon at 16.03 eV.", "For light polarised along c, the ε₂ of the transitions between bands is already over 1 at 0.3 eV, the lowest energy that is looked at, so no onset is given. A clear window, in which it stays under 1 just above the plasmon, is looked for only where the plasmon lies under 5 eV.", "At 633 nm, by axis, ε is 2.5 + 18i across c and 3.8 + 18i along c. Depending on the polarisation, the reflectance runs from 48 to 52%, a contrast of 3 points by the unrounded values.", "The absorption of a small sphere of it in water has no strong, clear peak between 0.5 and 5 eV, but rises to 50 μm² per μm³ by 5 eV. The sphere's plasmon needs ε₁ near −3.5 and a small ε₂.", "From 5.90 eV to 7.25 eV, ε₁ is negative for one polarisation and positive for another, and that is the widest of several such stretches. But to count as hyperbolic it has to be larger in size than ε₂ in both, and no such range is 0.05 eV wide. Within that stretch it comes nearest at 6.13 eV, where ε is 0.87 + 7.1i across c and −1.1 + 8.4i along c.", "These are the figures of the magnetic order that is given, and can change much with that order. The plasma energy and colour can be far off if the moments are false. Its magnetic order, with its orbitals, has less symmetry than the structure, and so adds to any difference between polarisations. Domains, or warmth, would average that part out. r²SCAN misplaces the f levels of Eu, so the transitions from or to them are unreliable.", "The order of its spins splits polarisations that the structure makes alike, so its contrast between polarisations and any hyperbolic range may owe something to that order, and aren't given as values.", "The remaining notes are on the crystal's structure and ground state.", "The magnetic order is undecided, since the lowest states are too close to rank with confidence.", "In its magnetic order, a distortion strains the crystal by up to 1.6% and shifts atoms by up to 0.09 Å, which is averaged out in the structure that is given."]}, "run_times": {"this_property": ["r²SCAN single point with independent-particle optics (10 atoms, 588 k-points, 94 empty bands, spin-polarised): 35 min on 16 vCPUs (AMD EPYC)."]}}